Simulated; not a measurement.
{"formula": "ZnSe", "space_group": "P6_3mc", "property": "point defect", "of": {"defect": "O on Se's site"}, "method": {"name": "r²SCAN supercell at one k-point, searched from several starting structures in PBEsol, corrected for its size, and set against HSE06's band edges", "program": "VASP 6.6.1, with our DFT code for the band edges and the permittivity, and pydefect 0.10.1 for the correction", "known_error": "This sort of defect wasn't checked systematically, but donors' levels deeper than 0.1 eV were 0.4 eV from measured ones on average, and anion vacancies' 0.6 eV; formation energies were 0.5 eV off for Schottky and Frenkel pairs, nearly all in halides, and a like calculation of neutral oxygen vacancies was 0.8 eV off."}, "notes": ["Charges from +2 to −2 were calculated, in a supercell of 48 atoms whose images lie 10.4 Å apart. There, at one mean-value k-point, away from Γ, VASP relaxed 15 defect structures with PBEsol, and then, with r²SCAN, the best at each charge that the defect held. A relaxation stops, often at its first step in the second functional, once it is predicted to gain under 4 meV more in the first or 8 meV in the second, and that gain is counted. One that runs out of steps may have up to 50 meV left. The size correction (after Kumagai and Oba) uses a static permittivity of 9.1 to 9.6 by axis.", "O₂ is taken as no richer than at 1000 K and 1 bar, and all else is at 0 K.", "An electron that might trap itself beside it wasn't sought. Only the nearest neighbours are listed, so longer bonds may be left out. HSE06 often makes so wide a gap too narrow, by a few tenths of an eV or, in the widest, by over 2 eV, so levels may lie further from one edge or both than is given, and one just inside the true gap may be missed. The edges' error also passes into the formation energies of charged states, and of those with a shallow or localised carrier.", "The remaining notes are on the crystal's structure and ground state.", "The gap in r²SCAN is typically 20 to 30% too narrow, by our tests."], "caution": "Some of these results are doubtful; see the notes after them.", "structure": {"cell": {"a": 4, "c": 6.57}, "sites": [["Zn", "2b", "1/3", "2/3", 0], ["Se", "2b", "1/3", "2/3", 0.374]], "relaxed_in": "r²SCAN", "starting_structure": "a measured one from the Crystallography Open Database"}, "values": {"host_band_gap_eV": 2.46, "stable_charges": [0], "transition_levels": [], "formation_energy_with_fermi_level_at_valence_band_top_eV": {"0": 1.02, "-1": 3.79}, "formation_energy_with_fermi_level_in_mid_gap_eV": 1.02, "growth_for_these_energies": {"favours_the_defect": "most", "chemical_potentials_from_elements_at_0_K_eV": {"O": -1.58, "Se": 0.0}, "in_equilibrium_with": ["solid ZnO from the Materials Project"]}}, "ground_state": {"method": "r²SCAN", "program": "our DFT code", "energy_above_hull_meV_per_atom": 0, "magnetic_order": "none"}, "notes_on_the_results": {"notes": ["Aligned by the mean electrostatic potential, HSE06's valence-band top lies 0.33 eV below r²SCAN's, and its conduction-band bottom 0.21 eV above r²SCAN's, whose gap is 1.92 eV with the supercell's settings. Unless it is said below, a deep level stays put while those edges move, so its depth changes by that edge's shift.", "The defect is neutral at every Fermi level, with no level in the gap. No negative state was found to be stable in the gap (though the crossing (0/−1) lies only 0.31 eV inside the conduction band).", "At a charge of 0, it has 4 Zn at 2.08 Å, where Se had 4 Zn at 2.45 Å.", "These numbers aren't settled, and are only for information. With the Fermi level at the valence-band top, the formation energy came out at 7.37 eV at a charge of −2.", "With the Fermi level at the valence-band top, the formation energy is 2.77 eV at a charge of +2. By these runs that charge is never stable, and in a larger cell the defect may not keep it.", "Another form of this crystal is 4 meV per atom lower, so this one may be unstable to a distortion that this supercell can't hold."]}, "run_times": {"this_property": ["Our DFT code, r²SCAN single point (4 atoms, 144 k-points): 6 s on 4 vCPUs (AMD EPYC).", "Our DFT code, HSE06 single point (4 atoms, 144 k-points): 9 s on 16 vCPUs (AMD EPYC).", "Our DFT code, r²SCAN single point with band energies (4 atoms, 245 k-points, bands at 4 k-points): 7 s on 4 vCPUs (AMD EPYC).", "Our DFT code, r²SCAN DFPT Γ-point phonons, permittivity and Born charges with their ground state (4 atoms, 196 k-points, further k-points of its own for the field's response): 37 s on 4 vCPUs (AMD EPYC).", "pydefect, finite-size charge corrections, 16 runs: 2 to 3 s each on 4 vCPUs, summing to 37 s.", "Its runs, timed or not, include those on the perfect crystal, and any on an element, but not those behind its hull of competing phases."]}}